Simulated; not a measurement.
{"formula": "Ag3AsS3", "space_group": "R3c", "property": "lattice thermal conductivity", "of": {"temperature_K": 300}, "method": {"name": "harmonic phonons by finite displacements in r²SCAN", "program": "Our DFT code for the forces and phonopy 4.13 for the interpolation, with our own scripts for the force constants and sums", "known_error": "In our tests of r²SCAN, 11 of 136 crystals with a measured structure had an imaginary mode, and in 7 crystals whose lowest mode was at 20i to 73i cm⁻¹, VASP's lay within 9 cm⁻¹ of it."}, "notes": ["Wavevectors q are in the reciprocal axes of the conventional cell.", "The remaining notes are on the crystal's structure and ground state.", "r²SCAN puts Cu's and Ag's filled d levels too high, so such a compound's gap is typically 0.6 to 1.1 eV too narrow, and can close."], "caution": "Some of these results are doubtful; see the notes after them.", "values": {"conductivity_W_per_m_K": null}, "structure": {"cell": {"a": 10.733, "c": 9.138}, "sites": [["Ag", "18b", -0.0374, 0.3757, 0], ["As", "6a", 0, 0, 0.3829], ["S", "18b", 0.1159, 0.2155, 0.5026]], "relaxed_in": "r²SCAN", "starting_structure": "a calculated one from the Materials Project"}, "ground_state": {"method": "r²SCAN", "program": "our DFT code", "energy_above_hull_meV_per_atom": 0, "magnetic_order": "none"}, "notes_on_the_results": {"notes": ["No conductivity was calculated, since the Boltzmann equation needs every phonon to be real.", "There are imaginary modes at 2 of the 5 wavevectors that were calculated. The lowest calculated mode is 18i cm⁻¹ at q = (1/3, 1/3, 0). It has 86% of its kinetic energy on Ag. Ag moves furthest. So the crystal would probably distort at 0 K, unless zero-point motion prevents it. Heat can make such a structure stable, which harmonic phonons can't show.", "The remaining notes are on the crystal's structure and ground state.", "The crystal's relaxation moved far from the starting structure."]}, "run_times": {"this_property": ["Our DFT code, r²SCAN single point, 2 runs (14 atoms): 35 s (120 k-points) and 38 s (128 k-points) on 4 vCPUs (AMD EPYC).", "Our DFT code, r²SCAN single point, 106 runs: from 18 s (14 atoms, 128 k-points) to 3.3 min (42 atoms, 40 k-points) on 16 vCPUs (AMD EPYC), summing to 2.3 h.", "Our DFT code, r²SCAN DFPT permittivity and Born charges with their ground state (14 atoms, 54 k-points, further k-points of its own for the field's response): 31 s on 16 vCPUs (AMD EPYC).", "phonopy, phonon spectrum and thermal properties from given force constants (14 atoms): 4 s on 4 vCPUs (Intel Xeon).", "phonopy, phonon density of states from given force constants (14 atoms): 2 s on 4 vCPUs (Intel Xeon).", "Together these used 36 vCPU-hours."]}}